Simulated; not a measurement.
{"formula": "K4AmO4", "space_group": "C2/m", "property": "orbital make-up of the electronic states", "method": {"name": "r²SCAN, with Löwdin's projections of the states", "program": "our DFT code", "known_error": "In our tests on 61 crystals, our DFT code and VASP agreed within 0.05 eV on a centre and 1 point on a share nine times in ten, but another choice of orbitals often changes a share by 10 to 60% of itself, and typically moves a centre by 0.1 eV, or by 0.3 for an early metal's d and 0.7 for a metal's p."}, "notes": ["Our DFT code projects the states on free atoms' orbitals, made orthogonal by Löwdin's method, and our own script averages over energy, so counts and shares are approximate.", "A shell's centre is the mean energy of the middle 80% of its filled states, over all its element's atoms, and its marks are the means around their 10% and 90% points. Its count includes its share of the bonds, so a formally empty shell has one too.", "What a shell has below the lowest energy that is counted, as in the 2s bands of N, O and F, is left out, so its count can be short.", "Energies are from the valence-band top, and states are counted down to −12 eV, or −17 for K 3p. A shell may have gaps between its marks, so its centre is a mean and needn't be a level. Weight in a distant band can pull a mark far out, and the centre too.", "In reality the 5f states of Am are much changed by spin–orbit coupling and by correlation, which are left out, so their figures are only a rough guide.", "The shares of the highest filled and the lowest empty state are means over any states that are degenerate with them. Those within 0.3 eV can differ, since a flatter band nearby can outweigh that state.", "The rest of the states lies in shells that aren't named, such as most elements' outer s, or in no orbital, as between the atoms. At the lowest empty state it is so large that the named shells are a poor description. Most metals' empty p shells aren't projected on, so their neighbours' counts and shares take in part of that weight.", "The d shell of Am is wide enough to take in part of the neighbours' states, so its weight in the filled states can be too high.", "The remaining notes are on the crystal's structure and ground state.", "Nearly all the compounds of Am from which the hull is built are copies of like elements' compounds, so a missing competing phase is likelier than usual.", "A partly filled 5f shell has several states in r²SCAN, and a calculation can end in one that is up to 0.1 eV per atom above the lowest, with another gap and another ranking of the magnetic orders. In our tests against measurement, r²SCAN bound trivalent americium too weakly, by about 0.8 eV for each Am atom, and tetravalent by 0.4. So it can make americium divalent where it really isn't.", "r²SCAN puts the filled 5f levels of americium too high and the empty ones too low, so the real gap may be much wider than r²SCAN's, as it was by 1.5 to 2 eV in our tests of three dioxides.", "The ground state's two gaps alone don't show whether spin–orbit coupling has inverted the bands.", "r²SCAN can choose the wrong magnetic order, or give one to a crystal that really has none."], "caution": "The crystal's structure or ground state is in some doubt; see the notes after the results.", "structure": {"cell": {"a": 12.613, "b": 3.678, "c": 8.837, "beta": 120.7}, "sites": [["K", "4i", 0.2084, 0, 0.8257], ["K", "4i", 0.3767, 0, 0.5955], ["Am", "2a", 0, 0, 0], ["O", "4i", 0.1737, 0, 0.2502], ["O", "4i", 0.4328, 0, 0.0947]], "relaxed_in": "r²SCAN", "starting_structure": "a guess, made by putting other elements into another crystal's structure, with its cell estimated from like compounds, by learned potentials and a fit to DFT's volumes"}, "values": {"filled_shells": {"K 3p": {"electrons_per_atom": 5.9, "centre_eV": -14.52, "lower_mark_eV": -15.0, "upper_mark_eV": -14.2}, "Am 6d": {"electrons_per_atom": 1.4, "centre_eV": -3.32, "lower_mark_eV": -3.8, "upper_mark_eV": -2.5}, "Am 5f": {"electrons_per_atom": 5.9, "centre_eV": -1.59, "lower_mark_eV": -3.0, "upper_mark_eV": -0.7}, "O 2p": {"electrons_per_atom": 5.0, "centre_eV": -2.72, "lower_mark_eV": -3.7, "upper_mark_eV": -1.8}}, "shares_within_0.3_eV_of_the_valence_band_top_percent": {"Am 5f": 51, "O 2p": 42, "Am 6d": 1, "the rest": 6}, "shares_within_0.3_eV_of_the_conduction_band_bottom_percent": {"Am 5f": 51, "O 2p": 15, "the rest": 34}, "shares_of_the_highest_filled_state_percent": {"Am 5f": 49, "O 2p": 48, "the rest": 3}, "shares_of_the_lowest_empty_state_percent": {"O 2p": 5, "Am 6d": 1, "the rest": 94}, "other_spins_edge_below_the_valence_band_top_eV": 1.86, "other_spins_edge_above_the_conduction_band_bottom_eV": 0.03, "top_and_bottom_have_opposite_spins": false}, "ground_state": {"method": "r²SCAN", "program": "our DFT code", "energy_above_hull_meV_per_atom": 30, "magnetic_order": "ferromagnetic", "kind_of_order_is_decided_in_this_method": false}, "notes_on_the_results": {"notes": ["The highest energy at which K 3p holds most of the states is −14.08 eV, and the next band begins 10.05 eV above that.", "The remaining notes are on the crystal's structure and ground state.", "The ground state's moments on americium are the spins alone, without the orbital moments that spin–orbit coupling brings. The real moments on americium, and their order, may be quite different, or they may vanish.", "The magnetic order is undecided, since the lowest states are too close to rank with confidence."]}, "run_times": {"this_property": ["Our DFT code, r²SCAN single point with density of states (9 atoms, 9×9×9 k-mesh, 16×16×16 k-mesh for the density of states, spin-polarised): 5.5 min on 16 vCPUs (Intel Xeon)."]}}